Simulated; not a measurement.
{"formula": "Sc5MgAl4", "space_group": "P4/mmm", "property": "Bader charges", "method": {"name": "r²SCAN, with Bader's analysis of the density", "program": "our DFT code", "known_error": "In our tests on over 100 crystals, our DFT code's and VASP's mean charges of an element differed by 0.01 e in the median, and by about 0.3 e at most, in perchlorates, where our DFT code's match a calculation with all the electrons."}, "notes": ["Sites are numbered by element in the order of the structure's list, and are given only where an element's atoms differ by 0.05 e or more.", "A Bader charge is not an oxidation state: in a salt it's usually smaller, and in an alloy it also counts how the atoms share the space.", "Our own script averages the atoms' charges, and gives any maximum of the density on a bond between two like atoms of a non-metal or metalloid to those atoms.", "Electrons between the atoms, as in an electride, count as an atom's unless the density has a maximum there."], "caution": "Some of these results are doubtful; see the notes after them.", "values": {"mean_charges_e": {"Sc": 1.23, "Mg": null, "Al": -1.48}, "charges_of_unlike_sites_e": {"Sc1": 1.28, "Sc2": 1.29, "Sc3": 1.15, "Al1": -1.3, "Al2": -1.65}, "mean_basin_volumes_Å3": {"Sc": 13.5, "Mg": 15.9, "Al": 27.6}, "electrons_outside_the_atoms_per_formula_unit": null}, "structure": {"cell": {"a": 3.41, "c": 17.123}, "sites": [["Sc", "1a", 0, 0, 0], ["Sc", "2g", 0, 0, 0.1935], ["Sc", "2g", 0, 0, 0.3893], ["Mg", "1d", 0.5, 0.5, 0.5], ["Al", "2h", 0.5, 0.5, 0.0966], ["Al", "2h", 0.5, 0.5, 0.2925]], "relaxed_in": "r²SCAN", "starting_structure": "a calculated one from the Materials Project"}, "ground_state": {"method": "r²SCAN", "program": "our DFT code", "energy_above_hull_meV_per_atom": 20, "magnetic_order": "none"}, "notes_on_the_results": {"notes": ["The density has maxima away from the nuclei, whose 0.64 electrons per formula unit belong to no atom.", "Some are so faint that a small change of the density could remove them. Mg has +0.38 e with them and about −0.26 without, so its charge is not settled.", "The basins leave out 3% of the cell, where the density is under 0.001 electrons per bohr³ or belongs to no atom."]}, "run_times": {"this_property": ["Our DFT code, r²SCAN single point with Bader charges (10 atoms, 400 k-points): 22 s on 4 vCPUs (AMD EPYC)."]}}